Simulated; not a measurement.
{"formula": "Ta2B", "space_group": "I4/mcm", "property": "electric field gradients and quadrupole couplings", "method": {"name": "r²SCAN", "program": "dft", "known_error": "In our tests on 74 crystals, 83 quadrupole couplings of various elements lay typically 10% from the measured ones, and within 25% four times in five, though small ones can be far off."}, "notes": ["The gradients are for atoms at rest. Vzz is the tensor's principal value of largest size. A coupling is the size of eQVzz/h, for the isotope's tabulated quadrupole moment Q (Stone, IAEA, INDC(NDS)-0833, 2021).", "Spin–orbit coupling is left out, which can move the gradients at and beside Ta. In our tests it moved some heavy elements' by next to nothing, and Bi's in Bi₂Se₃ by over half."], "caution": "Some of these results are doubtful; see the notes after them.", "structure": {"cell": {"a": 5.789, "c": 4.862}, "sites": [["Ta", "8h", 0.1667, 0.6667, 0], ["B", "4a", 0, 0, 0.25]], "relaxed_in": "r²SCAN", "starting_structure": "a measured one from the Crystallography Open Database"}, "values": {"sites": {"Ta": {"Vzz_1e21_V_per_m2": 3.15, "asymmetry": 0.88, "isotope": "181Ta", "quadrupole_coupling_size_MHz": 241, "highest_NQR_line_MHz": 47.4}, "B": {"Vzz_1e21_V_per_m2": 1.35, "asymmetry": 0.0, "Vzz_axis": "along c (towards a neighbouring B)", "isotope": "11B", "quadrupole_coupling_size_MHz": 1.33, "highest_NQR_line_MHz": 0.663}}}, "ground_state": {"method": "r²SCAN", "program": "dft", "energy_above_hull_meV_per_atom": 33, "magnetic_order": "none"}, "notes_on_the_results": {"notes": ["By Löwdin's projections, B's p orbital along the axis of Vzz holds 0.73 electrons, and the two across it 1.00 each on average. These counts move charge from anions to cations, so they compare only between sites with like neighbours, and to about 0.03 electron. They can explain a change of tens of percent in a gradient, but no smaller one.", "At Ta, a coarser mesh of k-points may change the gradient by up to a quarter, or by 0.04 × 10²¹ V/m² where it is small.", "Where the asymmetry is near 1, Vzz's sign and axis say little."]}, "run_times": {"this_property": ["r²SCAN single point with electric field gradients (6 atoms, 17×17×17 k-mesh): 9 s on 16 vCPUs (AMD EPYC).", "r²SCAN single point with electric field gradients (6 atoms, 2,304 k-points): 7 s on 4 vCPUs (AMD EPYC).", "r²SCAN single point (6 atoms, 1,008 k-points): 5 s on 4 vCPUs (AMD EPYC).", "Together these used 3.2 vCPU-minutes."]}}